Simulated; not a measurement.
{"formula": "Ge(TeO3)2", "space_group": "P2_1/c", "property": "point defect", "of": {"defect": "Cr on Te's site"}, "method": {"name": "HSE06 supercell at one k-point, with the atoms held where r²SCAN left them after a search in PBEsol, and corrected for its size", "program": "VASP 6.6.1, with our DFT code for the band gap and the permittivities, and pydefect 0.10.1 for the correction", "known_error": "Twelve levels of V to Ni in five semiconductors, none an oxide or halide, lay 0.2 eV too near the valence band on average and up to 0.75."}, "notes": ["Charges from +2 to −2 were calculated, in a supercell of 72 atoms whose images lie 10.5 Å apart. There, at one mean-value k-point, away from Γ, VASP relaxed 29 defect structures with PBEsol, and then, with r²SCAN, the best at each charge that the defect held. A relaxation stops, often at its first step in the second functional, once it is predicted to gain under 4 meV more in the first or 8 meV in the second, and that gain is counted. One that runs out of steps may have up to 50 meV left. The size correction (after Kumagai and Oba) uses a static permittivity of 7.6 to 9.2 by axis.", "The remaining notes are on the crystal's structure and ground state.", "The gap in r²SCAN is typically 20 to 30% too narrow, by our tests."], "caution": "Some of these results are doubtful; see the notes after them.", "values": {"host_band_gap_eV": 5.38, "stable_charges": [2, 1, 0, -1, -2], "transition_levels": [{"charges": "+2/+1", "above_valence_band_eV": 0.73, "below_conduction_band_eV": 4.65}, {"charges": "+1/0", "above_valence_band_eV": 1.9, "below_conduction_band_eV": 3.48}, {"charges": "0/-1", "above_valence_band_eV": 2.37, "below_conduction_band_eV": 3.01}, {"charges": "-1/-2", "above_valence_band_eV": 4.54, "below_conduction_band_eV": 0.84}]}, "structure": {"cell": {"a": 5.249, "b": 7.129, "c": 8.955, "beta": 124.51}, "sites": [["Ge", "2a", 0, 0, 0], ["Te", "4e", 0.3, 0.1565, 0.7804], ["O", "4e", 0.1867, 0.0877, 0.2383], ["O", "4e", 0.2742, 0.7076, 0.588], ["O", "4e", 0.2882, 0.1477, 0.9887]], "relaxed_in": "r²SCAN", "starting_structure": "a measured one from the Crystallography Open Database"}, "ground_state": {"method": "r²SCAN", "program": "our DFT code", "energy_above_hull_meV_per_atom": 0, "magnetic_order": "none"}, "notes_on_the_results": {"notes": ["VASP then ran HSE06 on five of the defect's structures and on the perfect cell, with the atoms held. Those are the states that were stable in r²SCAN or might become so, with any other spin that lay lowest in PBEsol but that neither of the two could hold, and the hybrid hasn't tested any other charge. The valence-band top is the perfect cell's highest level, moved by r²SCAN's step from its k-point to the true top, and the gap of 5.4 eV is HSE06's by our DFT code. These values leave out spin–orbit coupling, which narrows the ground state's gap by 0.09 eV.", "As the Fermi level rises through the gap, the defect's charge goes from +2 to +1, then 0, then −1, then −2. (+2/+1) lies 0.73 eV above the valence-band top and 4.65 eV below the conduction-band bottom. (+1/0) lies 1.90 eV above the valence-band top and 3.48 eV below the conduction-band bottom. (0/−1) lies 2.37 eV above the valence-band top and 3.01 eV below the conduction-band bottom. (−1/−2) lies 4.54 eV above the valence-band top and 0.84 eV below the conduction-band bottom.", "Counting from the valence-band top, the study from r²SCAN's energies, in the same gap, has (+2/+1) at 1.17 eV; (+1/0) at 2.29 eV; (0/−1) at 2.77 eV; (−1/−2) at 4.65 eV.", "At a charge of +2, it has 4 O at 1.58 to 1.81 Å, where Te had 3 O at 1.89 Å, and lies 2.1 Å off the site, and one O atom has moved 0.9 Å towards the defect's site. At a charge of +1, with one unpaired electron and 79% of the atoms' spin on one Cr, it has 3 O at 1.55 to 1.78 Å, where Te had 3 O at 1.89 Å, and lies 1.1 Å off the site, and one O atom has moved 2.4 Å off its site. At a charge of 0, with two unpaired electrons and 88% of the atoms' spin on one Cr, it has 3 O at 1.65 to 1.73 Å, where Te had 3 O at 1.89 Å, and lies 1.1 Å off the site. At a charge of −1, with three unpaired electrons and 93% of the atoms' spin on one Cr, it has 3 O at 1.75 to 1.78 Å, where Te had 3 O at 1.89 Å, and lies 1.0 Å off the site. At a charge of −2, with four unpaired electrons and 96% of the atoms' spin on one Cr, it has 3 O at 1.88 to 1.91 Å, where Te had 3 O at 1.89 Å, and lies 1.2 Å off the site.", "At a charge of +1, HSE06 leaves a force of 1.5 eV/Å, net of any in the perfect cell, on an atom, so that state might gain up to some tenths of an eV by relaxing.", "At a charge of −2 at least one starting structure didn't settle, or rearranged the whole cell, and is left out. Where Cr has a partly filled d or f shell, its levels are less sure, since its structures and spins come from semilocal functionals, and a hybrid too can misplace such a shell.", "At a charge of +2 it has moved so far that it is really an interstitial beside a vacancy. Only the nearest neighbours are listed, so longer bonds may be left out.", "In the study in r²SCAN, the last electron at a charge of −2 is bound hardly more deeply, if at all, than one that traps itself in the perfect crystal, which gains 0.77 eV with its self-interaction avoided. So it may belong or pass to the host, and that charge may not be stable. HSE06 often makes so wide a gap too narrow, by a few tenths of an eV or, in the widest, by over 2 eV, so levels may lie further from one edge or both than is given, and one just inside the true gap may be missed."]}, "run_times": {"this_property": ["Our DFT code, r²SCAN single point (18 atoms, 36 k-points): 9 s on 4 vCPUs (AMD EPYC).", "Our DFT code, HSE06 single point with band energies (18 atoms, 24 k-points, bands at 4 k-points): 73 s on 16 vCPUs (AMD EPYC).", "Our DFT code, r²SCAN single point with band energies (18 atoms, 64 k-points, bands at 4 k-points): 19 s on 4 vCPUs (AMD EPYC).", "Our DFT code, r²SCAN DFPT Γ-point phonons, permittivity and Born charges with their ground state (18 atoms, 36 k-points, further k-points of its own for the field's response): 38 s on 16 vCPUs (AMD EPYC).", "pydefect, finite-size charge corrections, 29 runs: 1 to 3 s each on 4 vCPUs, summing to 62 s.", "Its runs, timed or not, include those on the perfect crystal, and the semilocal search for the defect's structures."]}}